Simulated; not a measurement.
{"formula": "Rb4RuO5", "space_group": "C2", "property": "effective masses", "method": {"name": "r²SCAN without spin–orbit coupling or phonons, as the bare bands' conductivity masses, averaged over each edge's carriers at 300 K", "program": "The DFT code and BoltzTraP2 26.3.1"}, "notes": ["A carrier's mass is the harmonic mean over directions.", "The distance to the next band is the least at one k-point, among the states within 0.1 eV of the edge.", "The masses are averaged over magnetic domains.", "The moments are held in their order, which a real crystal may have lost at 300 K. Another order, even of nearly the same energy, can halve or double a heavy mass.", "Values are capped at 50 mₑ. A heavier mass is only rough, and the interpolation's noise can make it far too light.", "The remaining notes are on the crystal's structure and ground state.", "r²SCAN can choose the wrong magnetic order, or give one to a crystal that really has none."], "caution": "Some of these results are doubtful; see the notes after them.", "structure": {"cell": {"a": 11.452, "b": 5.923, "c": 7.807, "beta": 129.66}, "sites": [["Rb", "4c", 0.1187, 0, 0.8322], ["Rb", "4c", 0.1961, 0.5454, 0.6013], ["Ru", "2a", 0, 0.4959, 0], ["O", "2a", 0, 0.1933, 0], ["O", "4c", 0.0711, 0.4989, 0.8285], ["O", "4c", 0.173, 0.6367, 0.228]], "relaxed_in": "r²SCAN", "starting_structure": "a calculated one from the Alexandria database"}, "values": {"electron_mass_mₑ": 20, "electron_masses_by_direction_mₑ": {"at 9° from [10−1]": 11, "at 18° from [101]": 28, "along b": 44}, "electron_density_of_states_mass_mₑ": 11, "effective_density_of_conduction_states_at_300_K_per_cm3": 9.4e+20, "distance_to_the_next_conduction_band_of_its_spin_eV": 0.04, "hole_mass_mₑ": 31, "hole_masses_by_direction_mₑ": {"at 19° from c": 14, "at 19° from the normal to the bc plane": "over 50", "along b": "over 50"}, "hole_density_of_states_mass_mₑ": 15, "effective_density_of_valence_states_at_300_K_per_cm3": 1.5e+21, "distance_to_the_next_valence_band_of_its_spin_eV": 0.05}, "ground_state": {"method": "r²SCAN", "program": "dft", "energy_above_hull_meV_per_atom": 20, "magnetic_order": "antiferromagnetic"}, "notes_on_the_results": {"notes": ["Holes: 14.2 mₑ at 19° from c, 59 at 19° from the normal to the bc plane and 95 along b, with a harmonic mean of 30.6. Their density-of-states mass, with all bands and valleys, is 15.0 mₑ. At the edge's own wavevector, the next band of its spin lies 0.13 eV lower. Among the states within 0.1 eV of the edge, that vertical distance falls to about 0.05 eV.", "The gap of these bands, 1.31 eV, is well under HSE06's, 2.62, so their edges may be other states than the real ones, or have other shapes.", "The magnetic cell is twice as large as the crystal's primitive cell. That folds the bands, so the next band can be the same one, brought from another wavevector.", "The remaining notes are on the crystal's structure and ground state.", "The crystal's relaxation began in space group I4 with 10 atoms in the primitive cell, and didn't keep that symmetry.", "The crystal lies 20 meV per atom above another structure of this formula, one built by analogy with a form of Rb₄WO₅, in space group P-1.", "Without a U, the gap in r²SCAN of a compound with moments on an open d shell can be several times too narrow.", "The ground state leaves out spin–orbit coupling, which is strong on Ru, and can change or remove the moments, and with them the order and any gap."], "on_the_method": {"known_error": "We have no test on magnets or on bands as narrow as its electrons' and holes', whose masses depend strongly on the functional, and whose real carriers often hop as small polarons."}}, "run_times": {"this_property": ["r²SCAN single point with band energies, 4 runs (20 atoms, 128 k-points, spin-polarised): from 89 s (bands at 74 k-points) to 3.5 min (bands at 299 k-points) on 16 vCPUs (Intel Xeon), summing to 9.6 min.", "BoltzTraP2, band interpolation and Boltzmann transport (20 atoms, 10 bands, 333 irreducible k-points): 10 s on 4 vCPUs (AMD EPYC).", "Together these used 2.6 vCPU-hours."]}}